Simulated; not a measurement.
{"formula": "HgS", "space_group": "F-43m", "property": "surface energy and work function", "of": {"face": "(2 1 1)", "terminations": ["half a plane of HgS, with HgS at 1.20 Å beneath it as cut", "half a plane of HgS, with HgS at 1.20 Å beneath it as cut"]}, "method": {"name": "r²SCAN+rVV10 on a slab", "program": "dft"}, "notes": ["The cut leaves half of one plane on each side, and a face that ends in a whole plane can have very different values.", "The cut breaks 9.4 Hg–S (2.55 Å) bonds per nm², for the two new faces together.", "The slab's two sides end in the same planes, but their atoms may lie differently, so its energy and stress are their means, and any pair of numbers has one for each.", "The slab is bare and stoichiometric. A learned potential (PET-OMat) chose its cut and starting positions, from which r²SCAN+rVV10 relaxed it, with its middle held.", "The values leave out spin–orbit coupling.", "The remaining notes are on the crystal's structure and ground state.", "A real form can lie above another if it is made at high pressure or temperature. DFT can also misrank two forms, as r²SCAN puts rutile above anatase, and hcp Co above bcc."], "caution": "Some of these results are doubtful; see the notes after them.", "values": {"mean_surface_energy_J_per_m2": null, "work_function_eV": null}, "structure": {"cell": {"a": 5.895}, "sites": [["Hg", "4a", 0, 0, 0], ["S", "4c", 0.25, 0.25, 0.25]], "relaxed_in": "r²SCAN+rVV10", "starting_structure": "a measured one from the Crystallography Open Database", "slab": {"atoms": 52, "thickness_A": 15.6, "surface_cell": {"a": 8.34, "b": 10.21, "gamma": 90.0}}}, "ground_state": {"method": "r²SCAN+rVV10", "program": "dft", "energy_above_hull_meV_per_atom": 42, "magnetic_order": "none"}, "notes_on_the_results": {"notes": ["More than 3.5 Å below the face, neighbouring atoms move 0.6 Å against each other as the slab relaxes, so it may no longer be a piece of this crystal. So its figures are unreliable, and none is given as a value.", "The remaining notes are on the crystal's structure and ground state.", "The crystal lies 42 meV per atom above another structure of this formula, a measured one (COD 9012082) in space group P3_221.", "The ground state's bands, in r²SCAN+rVV10, touch or overlap only slightly, and that functional can close a real gap."], "on_the_method": {"known_error": "None applies, since it gives no value."}}, "run_times": {"this_property": ["The learned potential PET-OMat, first guess at the structure, which DFT may not use (2 atoms): 9 s on 4 vCPUs (AMD EPYC).", "The learned potential PET-OMat, screening and relaxations of candidate slabs, 3 runs (at most 112 atoms): from 39 s (1 face) to 3.0 min (7 faces) on 16 vCPUs (AMD EPYC), summing to 5.6 min.", "r²SCAN+rVV10 relaxation in a fixed cell, 5 runs (cell with vacuum): from 34 s (16 atoms, 63 k-points, 7 steps) to 4.8 min (52 atoms, 20 k-points, 11 steps) on 16 vCPUs (AMD EPYC), summing to 9.2 min.", "r²SCAN+rVV10 single point, 8 runs: from 14 s (2 atoms, 4,212 k-points) to 3.2 min (52 atoms, 42 k-points, cell with vacuum) on 16 vCPUs (AMD EPYC), summing to 7.4 min.", "r²SCAN+rVV10 single point, 2 runs: 36 s (2 atoms, 4,160 k-points) and 37 s (4 atoms, 2,200 k-points) on 4 vCPUs (AMD EPYC).", "r²SCAN+rVV10 single point with band energies, 3 runs (cell with vacuum): from 44 s (20 atoms, 100 k-points, bands at 28 k-points) to 1.9 min (32 atoms, 65 k-points, bands at 21 k-points) on 16 vCPUs (AMD EPYC), summing to 4.3 min.", "Together these used 7.2 vCPU-hours.", "These runs were for 5 cuts of its faces together."]}}